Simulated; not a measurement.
{"formula": "AgGeTeO6", "space_group": "C2/c", "property": "orbital make-up of the electronic states", "method": {"name": "r²SCAN, with Löwdin's projections of the states", "program": "our DFT code", "known_error": "In our tests on 61 crystals, our DFT code and VASP agreed within 0.05 eV on a centre and 1 point on a share nine times in ten, but another choice of orbitals often changes a share by 10 to 60% of itself, and typically moves a centre by 0.1 eV, or by 0.3 for an early metal's d and 0.7 for a metal's p."}, "notes": ["Our DFT code projects the states on free atoms' orbitals, made orthogonal by Löwdin's method, and our own script averages over energy, so counts and shares are approximate.", "A shell's centre is the mean energy of the middle 80% of its filled states, over all its element's atoms, and its marks are the means around their 10% and 90% points. Its count includes its share of the bonds, so a formally empty shell has one too.", "What a shell has below the lowest energy that is counted, as in the 2s bands of N, O and F, is left out, so its count can be short.", "Energies are from the valence-band top, and states are counted down to −12 eV, or −17 for Ge 4s and Te 5s. A shell may have gaps between its marks, so its centre is a mean and needn't be a level. Weight in a distant band can pull a mark far out, and the centre too.", "The shares of the highest filled and the lowest empty state are means over any states that are degenerate with them. Those within 0.3 eV can differ, since a flatter band nearby can outweigh that state.", "The rest of the states lies in shells that aren't named, such as most elements' outer s, or in no orbital, as between the atoms. Most metals' empty p shells aren't projected on, so their neighbours' counts and shares take in part of that weight.", "These states are calculated without spin–orbit coupling, which would split Te 5p.", "The remaining notes are on the crystal's structure and ground state.", "r²SCAN can choose the wrong magnetic order, or give one to a crystal that really has none."], "caution": "The crystal's structure or ground state is in some doubt; see the notes after the results.", "values": {"filled_shells": {"Ag 4d": {"electrons_per_atom": 9.4, "centre_eV": -2.52, "lower_mark_eV": -4.5, "upper_mark_eV": -0.7}, "Ge 4s": {"electrons_per_atom": 0.6, "centre_eV": -8.14, "lower_mark_eV": -10.6, "upper_mark_eV": -6.5}, "Ge 4p": {"electrons_per_atom": 0.9, "centre_eV": -5.09, "lower_mark_eV": -6.6, "upper_mark_eV": -2.9}, "Te 5s": {"electrons_per_atom": 0.7, "centre_eV": -10.15, "lower_mark_eV": -10.8, "upper_mark_eV": -7.8}, "Te 5p": {"electrons_per_atom": 1.3, "centre_eV": -5.84, "lower_mark_eV": -6.7, "upper_mark_eV": -3.4}, "O 2p": {"electrons_per_atom": 5.0, "centre_eV": -3.15, "lower_mark_eV": -6.7, "upper_mark_eV": -0.9}}, "shares_within_0.3_eV_of_the_valence_band_top_percent": {"O 2p": 58, "Ag 4d": 37, "the rest": 5}, "shares_within_0.3_eV_of_the_conduction_band_bottom_percent": {"Ag 4d": 49, "O 2p": 45, "Te 5p": 1, "the rest": 5}, "shares_of_the_highest_filled_state_percent": {"O 2p": 60, "Ag 4d": 36, "the rest": 4}, "shares_of_the_lowest_empty_state_percent": {"Ag 4d": 52, "O 2p": 39, "Te 5p": 1, "Ge 4p": 1, "the rest": 7}}, "structure": {"cell": {"a": 5.027, "b": 8.854, "c": 9.692, "beta": 93.04}, "sites": [["Ag", "4a", 0, 0, 0], ["Ge", "4e", 0, 0.3635, 0.25], ["Te", "4e", 0, 0.6972, 0.25], ["O", "8f", 0.1408, 0.4734, 0.8577], ["O", "8f", 0.1939, 0.2201, 0.3556], ["O", "8f", 0.1968, 0.154, 0.8622]], "relaxed_in": "r²SCAN", "starting_structure": "a calculated one from the Alexandria database"}, "ground_state": {"method": "r²SCAN", "program": "our DFT code", "energy_above_hull_meV_per_atom": 7, "magnetic_order": "antiferromagnetic", "kind_of_order_is_decided_in_this_method": false}, "notes_on_the_results": {"notes": ["The remaining notes are on the crystal's structure and ground state.", "The crystal's relaxation began in space group P-31c with 18 atoms in the primitive cell, and didn't keep that symmetry.", "The magnetic order is undecided, since the states that were compared may fill their orbitals differently.", "Against the structure on which the magnetic orders were first compared, the lowest one's relaxation strains the crystal by up to 2.9% and shifts atoms by up to 0.30 Å.", "Without a U, the gap in r²SCAN of a compound with moments on an open d shell can be several times too narrow."]}, "run_times": {"this_property": ["Our DFT code, r²SCAN single point with density of states (36 atoms, 72 k-points, 462-point k-mesh for the density of states, spin-polarised): 1.9 min on 16 vCPUs (AMD EPYC)."]}}